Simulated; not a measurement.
{"material": "amorphous Hf₄₂Ti₃₁Ta₂₇ oxide", "nominal_atomic_percent": {"Hf": 13.4, "O": 68.1, "Ta": 8.61, "Ti": 9.89}, "how_its_cells_were_made": "The learned potential PET-MAD-S 1.6 cooled 6 melts of about 98 atoms (starting temperature 4400 to 4500 K) at 97 to 290 K/ps, with its pressure corrected to DFT's, to 45% of their starting temperature, and then to 300 K in a few ps. VASP, in r²SCAN+rVV10 without spin, then relaxed each glass's atoms and volume at 0 K. Springs kept the hot anions from pairing. So fast a quench leaves more disorder than a real glass has, and the composition may really crystallise or unmix.", "cell": "Number 4 of 6. One cell's values scatter about the glass's.", "atoms_in_the_cell": {"Hf": 14, "O": 68, "Ta": 8, "Ti": 10}, "structure": {"method": "A learned potential's quench, last relaxed in r²SCAN+rVV10 by our DFT code.", "cubic_cell_side_angstrom": 10.603, "positions_angstrom": {"Hf": [[3.57, 8.58, 2.87], [10.16, 5.23, 1.62], [1.82, 10.49, 5.29], [8.51, 4.29, 7.47], [6.6, 7.38, 7.83], [0.22, 3.06, 5.09], [4.89, 6.42, 4.84], [4.75, 5.11, 8.84], [2.68, 4.48, 3.13], [6.92, 6.52, 2.22], [3.97, 1.53, 3.14], [4.25, 1.49, 9.73], [5.45, 2.37, 6.37], [0.75, 5.94, 8.67]], "O": [[8.41, 2.19, 4.19], [2.71, 9.23, 6.76], [6.72, 5.35, 8.18], [10.27, 1.55, 9.62], [10.5, 4.12, 8.65], [1.47, 0.82, 7.52], [5.63, 2.04, 4.3], [1.47, 4.62, 1.67], [4.14, 8.4, 4.93], [7.86, 2.88, 8.74], [8.57, 6.57, 0.88], [9.73, 2.41, 6.85], [6.18, 5.23, 3.8], [6.59, 1.78, 0.27], [1.38, 4.82, 4.78], [2.83, 6.58, 3.82], [1.1, 10.06, 10.13], [6.64, 7.04, 5.77], [2.84, 10.48, 3.48], [5.15, 7.09, 9.43], [6.29, 9.62, 5.2], [1.61, 3.3, 6.73], [1.44, 6.36, 6.64], [4.39, 1.16, 1.15], [10.05, 8.84, 0.79], [8.59, 0.32, 8.09], [2.36, 2.56, 3.84], [0.36, 8.04, 8.7], [9.72, 7.52, 5.5], [7.24, 1.21, 6.12], [4.25, 3.64, 7.38], [8.48, 5.33, 3.03], [4.3, 6.17, 6.87], [4.39, 9.13, 0.97], [2.63, 5.17, 8.57], [9.24, 4.46, 5.46], [2.4, 2.35, 9.54], [6.83, 8.57, 1.13], [0.25, 1.05, 5.05], [8.12, 7.88, 9.1], [7.67, 0.61, 2.36], [5.44, 10.43, 3.0], [4.78, 3.5, 10.04], [6.08, 5.23, 0.83], [5.65, 1.51, 8.19], [0.03, 9.63, 6.88], [10.22, 3.43, 3.13], [10.26, 0.97, 1.74], [7.86, 7.93, 3.35], [7.15, 3.22, 2.41], [3.99, 0.74, 5.83], [4.3, 3.52, 2.29], [2.05, 8.09, 1.69], [5.14, 7.28, 2.89], [3.37, 10.39, 9.01], [2.61, 8.1, 9.49], [8.66, 10.18, 4.78], [9.23, 3.56, 0.81], [5.25, 8.91, 7.74], [3.95, 4.54, 4.97], [0.1, 6.54, 3.1], [9.44, 6.15, 7.71], [7.98, 8.73, 6.95], [1.35, 8.71, 4.49], [0.49, 6.35, 0.02], [6.88, 3.83, 6.05], [5.7, 10.31, 9.87], [8.2, 10.45, 10.57]], "Ta": [[2.78, 4.84, 6.49], [0.89, 2.4, 8.49], [7.01, 0.52, 4.22], [0.88, 6.92, 4.67], [1.63, 9.59, 8.27], [8.99, 2.32, 2.16], [7.69, 4.08, 4.23], [6.19, 10.46, 1.14]], "Ti": [[7.96, 8.35, 5.01], [4.63, 9.59, 6.18], [4.38, 8.82, 9.72], [5.76, 3.53, 1.11], [10.06, 0.13, 0.19], [7.35, 1.25, 9.13], [8.39, 8.25, 0.21], [1.14, 8.14, 0.23], [9.11, 0.66, 6.43], [9.58, 8.05, 7.35]]}}, "density": {"method": "The volume that VASP's r²SCAN+rVV10 gave after the learned potential's quench.", "known_error": "It was 4% from the measured density (root mean square) in 45 oxide glasses and dense films.", "g_per_cm3": 7.68}, "thermal_conductivity": {"method": "Calculated by the harmonic theory of Allen and Feldman, in r²SCAN+rVV10 without spin, by our plane-wave PAW DFT code. That relaxed the cell's atoms again at its volume, to 0.003 eV/Å, and found its force constants by perturbation theory, at 500 eV and Γ. They were interpolated to 4×4×4 wavevectors, with the long-ranged forces of the Born charges. A mode's diffusivity sums its couplings to the others by the heat flux, and we gave that sum's delta function a Gaussian's standard deviation of 1.2 meV, which is four spacings of the lower half of the modes. The modes have Bose–Einstein statistics, and the structure is frozen at every temperature. Anharmonicity, the long free paths of sound waves, any electrons' heat and a film's interfaces are left out.", "known_error": "It usually reads low, and it failed its check on films. For about 55 bulk oxide glasses at room temperature, it gave a median 0.8 of the measured value, and 0.65 to 1.1 for eight in ten. About a quarter of those were measured as diffusivities, which we multiplied by our own heat capacities. For 19 oxide and nitride films the median was 0.8 too, but that range was 0.5 to 1.6, and it predicted the changes between one laboratory's films no better than assuming none. In–Zn and In–Ga–Zn oxides read 0.45 to 0.75, and no oxide of Hf or Zr could be checked. Other temperatures are nearly unchecked, and the cold values can be much lower still, as Si₃N₄'s was at 100 K.", "at_300_k_w_per_m_k": 0.833, "along_x_y_and_z_at_300_k_w_per_m_k": [0.883, 0.832, 0.786], "by_temperature_w_per_m_k": {"100 K": 0.364, "150 K": 0.528, "200 K": 0.66, "250 K": 0.76, "300 K": 0.833, "400 K": 0.928, "500 K": 0.982, "600 K": 1.01}}, "dielectric_response": {"method": "Perturbation theory in r²SCAN+rVV10 by our DFT code, on a shifted 2×2×2 mesh, with the ions' part from the harmonic modes at Γ. One soft mode can dominate that part in a cell.", "known_error": "These weren't themselves checked against measurements. In 356 oxide cells both constants were a median 2% above those of a method in VASP, whose static constant erred by about 25% against measured oxides. That one was 1.6 to 1.8 times too high for five of nine films with much La or Zr, and only 0.4 to 0.6 of the four highest measured constants, those of Nb₂O₅, SrTa₂O₆, LaLuO₃ and a bismuth borate.", "electronic_dielectric_constant": 4.81, "static_dielectric_constant": 22.2, "mean_born_charges_e": {"Hf": 5.32, "O": -2.51, "Ta": 5.91, "Ti": 4.89}}, "notes_on_the_results": {"remarks": ["1 of the 6 melts showed Bragg peaks at first, and ended amorphous only when cooled again, faster."]}, "run_times": ["r²SCAN+rVV10 relaxation, perturbation theory with a field and Allen–Feldman sums in our DFT code (100 atoms): 650 s on 16 vCPUs (AMD EPYC)."]}